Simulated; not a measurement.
{"formula": "Ga7BN8", "space_group": "Cm", "property": "doping limits", "method": {"name": "r²SCAN supercells of the charged native defects, at one k-point, corrected for their size, and set against HSE06's band edges, with the energies of some that come near setting a limit from a larger supercell of 128 atoms", "program": "VASP 6.6.1, with our DFT code for the band edges and the permittivity, and pydefect 0.10.1 for the correction", "known_error": "Where two crystals' limits differed by 0.75 eV or more, the one with the lower value had reached the higher measured carrier density in 26 of 26 p-type pairs, mostly against three oxides, and 36 of 47 n-type ones, and in wide gaps the limits can be too hopeful by 0.7 eV or more."}, "notes": ["A limit is the Fermi level at which the first of these native defects costs nothing, and says nothing of whether a dopant dissolves or is shallow.", "The remaining notes are on the crystal's structure and ground state.", "The gap in r²SCAN is typically 20 to 30% too narrow, by our tests."], "caution": "Some of these results are doubtful; see the notes after them.", "structure": {"cell": {"a": 10.127, "b": 6.215, "c": 7.377, "beta": 133.1}, "sites": [["Ga", "2a", 0, 0, 0], ["Ga", "2a", 0.0972, 0, 0.6761], ["Ga", "2a", 0.5184, 0, 0.0025], ["Ga", "4b", 0.2661, 0.2506, 0.5136], ["Ga", "4b", 0.3446, 0.2446, 0.1737], ["B", "2a", 0.5934, 0, 0.6744], ["N", "2a", 0.3287, 0, 0.0038], ["N", "2a", 0.4301, 0, 0.6711], ["N", "2a", 0.792, 0, 0.9683], ["N", "2a", 0.9101, 0, 0.6752], ["N", "4b", 0.0777, 0.2775, 0.5267], ["N", "4b", 0.1548, 0.2452, 0.1754]], "relaxed_in": "r²SCAN", "starting_structure": "an ordered model of a disordered alloy, made by putting other elements into a structure from the Materials Project or the Crystallography Open Database and relaxing it with the learned potential PET-OMat"}, "values": {"host_band_gap_eV": 3.4, "p_type_limit_above_valence_band_eV": null, "n_type_limit_below_conduction_band_eV": 0.53, "growth_for_these_limits": "the best for each doping"}, "ground_state": {"method": "r²SCAN", "program": "our DFT code", "energy_above_hull_meV_per_atom": 136, "magnetic_order": "none"}, "notes_on_the_results": {"notes": ["The limits are from vacancies of Ga, B and N; the vacancy of a whole BN₄ ion; interstitial Ga, B and N; the antisites N on Ga, N on B, Ga on N, Ga on B and B on N. Of the sites of Ga and N, only three each were calculated. Net charges are in brackets, with any spin. With its electrons paired, each is taken at its usual charges, or, if it has none, at growing charges of both signs, up to one that is too great for it, and beyond 4 only as far as its ions' full charges lead. Unpaired electrons are tried where one of those states has a level for them. A listed state needn't be the defect's stable one anywhere in the gap, and at a high charge may include carriers that the host traps beside it. No molecular ion was calculated as an interstitial. The supercell has 64 atoms, and its images lie 9.6 Å apart. There, at one mean-value k-point, away from Γ, VASP relaxed 270 defect structures with PBEsol, and then, with r²SCAN, each defect's best at each charge that it held. A relaxation stops, often at its first step in the second functional, once it is predicted to gain under 4 meV more in the first or 8 meV in the second, and that gain is counted. One that runs out of steps may have up to 50 meV left. The size correction (after Kumagai and Oba) uses a static permittivity of 10.2 to 10.7 by axis.", "Aligned by the mean electrostatic potential, HSE06's valence-band top lies 0.57 eV below r²SCAN's, and its conduction-band bottom 0.30 eV above r²SCAN's, whose gap is 2.53 eV with the supercell's settings. The chemical potentials are bounded by the crystal's competing phases, calculated in our DFT code with r²SCAN at 0 K, and by N₂ at 1000 K and 1 bar, with free energies from CODATA and the NIST-JANAF tables. Any lower form of its own formula is ignored. These energies put the crystal 136 meV per atom above its competing phases of other formulas, so it is taken as level with them, which narrows the chemical potentials' range or fixes them. No growth is in equilibrium with so unstable a crystal. Its own atoms' chemical potentials are on average 0.14 eV higher than those that are used, and one element's may be many times that, which could shift a limit either way.", "With r²SCAN, VASP also relaxed the defects that come within 0.2 eV of setting a limit in a larger supercell, of 128 atoms whose images lie 11.9 Å apart, and corrected them likewise. That changed their energies by +0.19 eV for the N vacancy (+), +0.55 eV for Ga on B (2−) and +0.35 eV for the B vacancy (3−). The results include those changes, while the structures and the other defects' energies are the first cell's. The first cell alone gave a p-type limit of 1.13 eV and an n-type limit of 0.81 eV. In our tests, doubling the cell once more moved such defects' pinning levels by 0.03 eV on average, either way, and by 0.16 at most.", "p-type limit: not settled, since the atoms didn't settle around one form of interstitial Ga (3+), which might pin first. The structures that did settle put it at 0.93 eV or more, counted from the valence-band top into the gap. With the Fermi level at that value, the N vacancy (+) costs nothing. This is with chemical potentials, counted from the elements at 0 K, of −0.28 eV for Ga, −1.73 eV for B and −1.03 eV for N, in equilibrium with N₂ gas at 1000 K and 1 bar, solid BN from the Materials Project and solid GaN from the Materials Project.", "In that growth, with the Fermi level at the valence-band top, the formation energies, in the order in which the donors would pin it, are −0.93 eV for the N vacancy (+), −1.10 eV for the N vacancy (2+, spin 1/2), −2.09 eV for Ga on N (4+), −1.49 eV for the N vacancy (3+), −1.38 eV for interstitial B (3+), −0.63 eV for Ga on N (3+, spin 1/2), −0.47 eV for interstitial Ga (3+), 2.80 eV for the BN₄ vacancy (8+, spin 1/2), 4.14 eV for the BN₄ vacancy (9+), 1.51 eV for interstitial N (3+), 1.73 eV for interstitial N (2+, spin 1/2), 1.80 eV for Ga on N (2+), 2.00 eV for interstitial Ga (2+, spin 1/2), 4.15 eV for N on Ga (3+, spin 1/2), 4.07 eV for N on Ga (2+), 5.05 eV for N on B (2+), 2.81 eV for interstitial N (+), 3.20 eV for Ga on N (+, spin 1/2), 3.68 eV for interstitial Ga (+), 5.04 eV for N on B (+, spin 1/2) and 5.26 eV for N on Ga (+, spin 1/2). Where a defect costs more at a greater charge, by these energies it never takes that charge with the Fermi level in the gap. Around the N vacancy (+), its nearest B (at first 1.70 Å away) moves about 0.55 Å outwards, and its 3 nearest Ga (at first 1.99 Å away) move by under 0.05 Å on average.", "n-type limit: 0.53 eV, counted from the conduction-band bottom into the gap. With the Fermi level there, Ga on B (2−) costs nothing. This is in the same growth.", "In that growth, with the Fermi level at the conduction-band bottom, the formation energies, in the order in which the acceptors would pin it, are −1.06 eV for Ga on B (2−), −0.66 eV for the B vacancy (3−), 1.71 eV for the Ga vacancy (3−), 1.15 eV for the B vacancy (2−, spin 1/2), 2.45 eV for interstitial N (3−), 3.55 eV for the N vacancy (3−), 2.74 eV for the Ga vacancy (2−, spin 1/2), 2.78 eV for the N vacancy (2−, spin 1/2), 2.82 eV for B on N (2−), 3.29 eV for interstitial N (2−, spin 1/2), 4.94 eV for N on Ga (3−, spin 1/2), 6.63 eV for N on Ga (4−), 7.10 eV for Ga on N (4−), 11.01 eV for N on Ga (6−), 2.01 eV for the N vacancy (−), 6.51 eV for Ga on N (3−, spin 1/2), 4.51 eV for Ga on N (2−), 5.12 eV for N on Ga (2−), 2.82 eV for interstitial N (−), 3.42 eV for B on N (−, spin 1/2), 4.46 eV for Ga on N (−, spin 1/2) and 6.02 eV for N on Ga (−, spin 1/2). Where a defect costs more at a greater charge, by these energies it never takes that charge with the Fermi level in the gap. Ga on B (2−) has 4 N at 1.93 to 1.96 Å, where B had 4 N at 1.64 to 1.70 Å.", "HSE06 often falls short in a gap this wide. DD-RSH-CAM, a hybrid whose exact exchange follows the crystal's screening in r²SCAN, puts the band edges 3.8 eV apart, by our DFT code and without spin–orbit coupling. With its edges in place of HSE06's, the same defects would give an n-type limit of 0.58 eV. In our tests on four oxides and nitrides, published n-type limits lay within about 0.2 eV of DD-RSH-CAM's, and three p-type ones between the two hybrids'.", "N on Ga (4+), Ga on N (6+) and Ga on N (5+) are left out, since each doesn't hold that charge here, and takes electrons from the valence band or from distant atoms. N on Ga (5−) and Ga on B (−) are left out, since each doesn't hold that charge here, and gives electrons to the conduction band or to distant atoms. Whether a defect holds a charge was tested only in PBEsol or r²SCAN, so a state that is left out might be held with the Fermi level between r²SCAN's band edge and HSE06's. A hole or an electron in a wide orbital that is made of a band's own states is taken to move with that band's edge from r²SCAN to HSE06. The formation energies above include that change, which is 0.57 eV for the B vacancy (2−, spin 1/2)."]}, "run_times": {"this_property": ["Our DFT code, r²SCAN single point (16 atoms, 63 k-points): 9 s on 4 vCPUs (AMD EPYC 9R45).", "Our DFT code, HSE06 single point with band energies (16 atoms, 63 k-points, bands at 2 k-points): 90 s on 16 vCPUs (AMD EPYC).", "Our DFT code, r²SCAN single point with band energies (16 atoms, 108 k-points, bands at 4 k-points): 35 s on 4 vCPUs (Intel Xeon).", "Our DFT code, r²SCAN DFPT Γ-point phonons, permittivity and Born charges with their ground state (16 atoms, 100 k-points, further k-points of its own for the field's response): 64 s on 16 vCPUs (AMD EPYC).", "pydefect, finite-size charge corrections, 316 runs: 2 to 4 s each on 4 vCPUs, summing to 13 min.", "Our DFT code, r²SCAN DFPT permittivity and Born charges with their ground state (16 atoms, 100 k-points, further k-points of its own for the field's response): 20 s on 16 vCPUs (AMD EPYC).", "Our DFT code, RPA@r²SCAN dielectric matrix at one q-point with its ground state (16 atoms, 4 k-points, 707 empty bands, 150 eV screening cutoff): 18 s on 16 vCPUs (Intel Xeon).", "Our DFT code, DD-RSH-CAM single point (16 atoms, 63 k-points): 60 s on 16 vCPUs (AMD EPYC).", "Our DFT code, DD-RSH-CAM's screened stand-in single point with band energies (16 atoms, 63 k-points, bands at 2 k-points): 73 s on 16 vCPUs (AMD EPYC).", "Its runs, timed or not, include those on the perfect crystal, and any on an element, but not those behind its hull of competing phases."]}}